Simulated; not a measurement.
{"property": "adsorption energy", "adsorbate": "PhSH", "adsorbate_name": "benzenethiol", "adsorbate_formula": "C6H6S", "surface": "bare Cu(111)", "series": ["Adsorption of H2S and the thiols, RSH, on bare Cu(111), changing the group R", "Adsorption of substituted benzenes on bare Cu(111), changing the substituent", "Adsorption of PhSH on the close-packed faces of bare metals, changing the metal", "Adsorption of PhSH on the metals, nitrides and oxides that meet in selective deposition, changing the surface"], "definition": "The energy of the slab with one adsorbate, less those of the relaxed clean slab and the free adsorbate, so that a negative one means binding. It has no zero-point, thermal or spin–orbit term.", "method": "Plane-wave PAW DFT, with a dipole correction and Gaussian smearing of 0.2 eV, extrapolated to none. r²SCAN+rVV10 relaxed the slabs at a cutoff of 570 eV with a shifted 2×2 mesh, and their energies are single points with a shifted 4×4 mesh. rev-vdW-DF2 and vdW-DF2 each relaxed the lowest structure and its references again, with no search of its own (so a looser form may be lower in it) and with the slab scaled to its own lattice, at 510 eV (570 for vdW-DF2). The free adsorbate is in a box, at Γ with 0.01 eV of smearing, relaxed from a conformer that the learned potential OrbMol chose. The DFT code's cutoffs are the middle of a smooth edge, and its single points have its search for lower electronic states. The slab's runs have no spin.", "slab": "The slab was cut from the bulk crystal, with 4 atomic layers. The lowest 2 are held at the bulk's places. Its cell has 64 Cu, and one adsorbate on one side, which is 1.14 per nm².", "search": "The learned potential PET-MAD with D3 and another learned potential proposed poses from 240 starts and 64 further moves. DFT took a few steps in 9 trials, and went on to relax 2. The search was for the whole molecule, and didn't look for its reactions, whose products may lie much lower. Starts were put in contact, so a barrier may lie between the gas and a structure here.", "known_errors": "Against 16 measured energies of NH₃ and small organic molecules on Cu, Ag, Au and Pt, r²SCAN+rVV10 failed our check. It missed them by 0.22 eV on average (31% of their mean), always binding too strongly, and changes between like cases by 0.22 eV (42%). The other methods' errors in the energies were 11% in rev-vdW-DF2, 34% in vdW-DF2 and 55% in RPBE (4 cases). Against the RPA on its own structures, on Cu, Ru, Mo and TiN, r²SCAN+rVV10 bound molecules more strongly by 0.42 eV on average (44%, in 38 cases), and atoms and radicals by 0.45 eV (12%, in 17). rev-vdW-DF2 did so by 21% and 13%. In 70 random cases, two searches that were at least as thorough as this one differed by over 0.05 eV in five (by up to 1.2 eV, or about 50%), and in a sixth only one of them found a minimum with the molecule whole. So a lower structure is missed in a few per cent or more. In 25 cases, 1.3 to 2 times the area moved the energy by 0.02 eV on average (1%), and 0.19 at most. On ten metallic faces two more held layers moved CO's and O's energies by 0.06 eV on average (2%), and by 0.13 at most.", "adsorption_energy_eV": {"r²SCAN+rVV10": -1.17, "rev-vdW-DF2": -0.92, "vdW-DF2": -0.62}, "agreement": "The 3 functionals agree on the sign. They span 0.55 eV, or 47% of r²SCAN+rVV10's value.", "log10_of_the_desorption_rate_per_s": {"about": "Only an estimate, which takes the binding energy for the barrier. Its prefactor of 1e16 per second is assumed, and could be off by two or three powers of ten. Each 0.1 eV of error in the energy is about another, and r²SCAN+rVV10 mostly binds too strongly, so the true rate is probably higher, and may lie outside the range. A reaction may come first.", "150 °C": {"r²SCAN+rVV10": 2, "range_over_the_functionals": [2, 9]}, "300 °C": {"r²SCAN+rVV10": 6, "range_over_the_functionals": [6, 11]}}, "in_r²SCAN+rVV10": {"geometry": {"about": "A bond here is a distance within 0.4 Å of the sum of two covalent radii, or 0.3 Å with H.", "binding": "Its S is bonded to 1 Cu of the surface.", "bonds_to_the_surface": {"adsorbate S (which had bonds to 1 C and 1 H) to surface Cu": {"ang": [2.37], "bond_index_ICOBI": [0.19]}}, "height_of_its_lowest_S_over_the_outermost_Cu_ang": 2.48, "its_most_changed_bonds_free_and_adsorbed_ang": {"S–C": [[1.762, 1.775]]}, "angles_free_and_adsorbed_deg": {"at its bonded S": [[96.8], [96.9]]}, "largest_move_in_the_slab_but_for_H_ang": {"Cu": 0.12}, "shortest_distance_to_its_periodic_images_ang": 4.41}, "parts_of_the_energy_eV": {"straining_the_slab": 0.05, "straining_the_adsorbate": 0.02, "between_its_periodic_images_without_the_slab": -0.01, "joining_the_two_in_those_shapes": -1.23}, "rVV10's_term_within_the_whole_eV": -0.61, "bader_charges_e": {"net_on_the_adsorbate's_atoms": 0.05, "at_its_closest_bonds_before_and_after": {"adsorbate S (which had bonds to 1 C and 1 H)": [0.1, 0.08], "surface Cu": [-0.03, 0.08]}}, "dipole_of_the_free_adsorbate_debye": 1.03, "work_function_clean_and_covered_eV": [4.93, 3.87], "d_band_centre_of_the_clean_site_from_the_fermi_level_eV": {"Cu": -2.6}, "structure": {"about": "In Å, from the slab's nearest atom, with z along the outward normal.", "cell_ang": [[10.07, 0.0, 0.0], [-5.035, 8.721, 0.0], [0.0, 0.0, 27.0]], "adsorbate": ["S -0.01 -0.03 2.37", "C 0.11 1.70 2.72", "C -1.08 2.42 2.80", "C -1.04 3.81 2.93", "C 0.18 4.47 2.99", "C 1.37 3.74 2.92", "C 1.34 2.36 2.78", "H 1.28 -0.34 2.63", "H -2.04 1.90 2.76", "H -1.97 4.36 2.98", "H 0.21 5.55 3.07", "H 2.33 4.25 2.96", "H 2.27 1.80 2.71"], "nearest_atoms_of_the_slab": ["Cu 0.00 0.00 0.00", "Cu 1.28 2.22 -0.13", "Cu -1.28 2.23 -0.12", "Cu 2.54 0.02 -0.13", "Cu 2.52 4.39 -0.12", "Cu 0.00 4.41 -0.11", "Cu -2.52 4.39 -0.12", "Cu 3.79 2.20 -0.12", "Cu 1.27 -2.18 -0.13", "Cu -3.79 2.21 -0.12", "Cu -2.54 0.02 -0.13", "Cu 1.26 6.58 -0.11", "Cu -1.27 -2.18 -0.13", "Cu -1.26 6.58 -0.11"]}}, "as_the_other_functionals_relaxed_it": {"rev-vdW-DF2": {"lattice_longer_by_percent": 1.3, "bond_from_its_S_to_Cu_ang": 2.41}, "vdW-DF2": {"lattice_longer_by_percent": 5.4, "binding": "Its S is near enough to the surface's Cu for a long or partial bond.", "distance_from_its_S_to_Cu_ang": 2.81}}, "orbital_levels_from_the_vacuum_eV": {"about": "An empty level within 1.2 eV of the vacuum is left out.", "r²SCAN+rVV10": {"free_adsorbate": {"highest_filled": -5.56}}}, "runs_below": "They are those on the slab with its adsorbate, and any that ran out of memory. The references' had like inputs, and are left out with their warnings. The first steps were stopped after six on purpose, which the DFT code can call a failure.", "run_times": ["relaxations with a learned potential, and not DFT (77 atoms): 28 s on one shared H100.", "search for poses with the learned potential PET-MAD-S 1.6.0 and D3 (77 atoms): 1,024 s on 16 vCPUs (Intel Xeon).", "r²SCAN+rVV10 first steps from several poses in the DFT code, 3 runs (77 atoms): 179 to 1,196 s each on 8 vCPUs (AMD EPYC, Intel Xeon).", "r²SCAN+rVV10 relaxation, 2 runs (77 atoms): 547 to 920 s each on 8 vCPUs (AMD EPYC, Intel Xeon).", "r²SCAN+rVV10 single point (77 atoms): 382 s on 16 vCPUs (AMD EPYC).", "rev-vdW-DF2 relaxation (77 atoms): 931 s on 8 vCPUs (AMD EPYC).", "rev-vdW-DF2 single point (77 atoms): 96 s on 16 vCPUs (AMD EPYC).", "vdW-DF2 relaxation (77 atoms): 663 s on 8 vCPUs (AMD EPYC).", "vdW-DF2 single point (77 atoms): 124 s on 16 vCPUs (AMD EPYC)."]}